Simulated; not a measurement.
{"formula": "LuRh4B4", "space_group": "I4_1/acd", "property": "Bader charges", "method": {"name": "r²SCAN, with Bader's analysis of the density", "program": "our DFT code", "known_error": "In our tests on over 100 crystals, our DFT code's and VASP's mean charges of an element differed by 0.01 e in the median, and by about 0.3 e at most, in perchlorates, where our DFT code's match a calculation with all the electrons."}, "notes": ["A Bader charge is not an oxidation state: in a salt it's usually smaller, and in an alloy it also counts how the atoms share the space.", "Our own script averages the atoms' charges, and gives any maximum of the density on a bond between two like atoms of a non-metal or metalloid to those atoms.", "Electrons between the atoms, as in an electride, count as an atom's unless the density has a maximum there.", "The remaining notes are on the crystal's structure and ground state.", "A real form can lie above another if it is made at high pressure or temperature. DFT can also misrank two forms, as r²SCAN puts rutile above anatase, and hcp Co above bcc."], "caution": "The crystal's structure or ground state is in some doubt; see the notes after the results.", "structure": {"origin_choice": 2, "cell": {"a": 7.467, "c": 14.782}, "sites": [["Lu", "8b", 0, 0.25, 0.125], ["Rh", "32g", 0.1162, 0.096, 0.4384], ["B", "32g", 0.1382, 0.0801, 0.2932]], "relaxed_in": "r²SCAN", "starting_structure": "a calculated one from the Materials Project"}, "values": {"mean_charges_e": {"Lu": 1.82, "Rh": -0.35, "B": -0.11}, "mean_basin_volumes_Å3": {"Lu": 13.0, "Rh": 14.9, "B": 7.6}}, "ground_state": {"method": "r²SCAN", "program": "our DFT code", "energy_above_hull_meV_per_atom": 26, "magnetic_order": "none"}, "notes_on_the_results": {"notes": ["The remaining notes are on the crystal's structure and ground state.", "Another structure of this formula, one from the Materials Project in space group Ccce, lies 6 meV per atom below the crystal."]}, "run_times": {"this_property": ["Our DFT code, r²SCAN single point with Bader charges (36 atoms, 245 k-points): 26 s on 16 vCPUs (AMD EPYC)."]}}